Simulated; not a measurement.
{"formula": "TlPd2S3", "space_group": "R-3m", "property": "effective masses", "method": {"name": "r²SCAN without spin–orbit coupling or phonons, as the bare bands' conductivity masses, averaged over each edge's carriers at 300 K", "program": "The DFT code and BoltzTraP2 26.3.1", "known_error": "In our tests against HSE06 with spin–orbit coupling, r²SCAN's mean masses were 8% off for the electrons of 12 semiconductors and 13% off for the holes of nine, which were mostly too light."}, "notes": ["A carrier's mass is the harmonic mean over directions.", "The distance to the next band is the least at one k-point, among the states within 0.1 eV of the edge.", "Spin–orbit coupling on its heavy atoms can change the masses markedly.", "Coordinates of k are in the reciprocal axes of the conventional cell."], "caution": "The crystal's structure or ground state is in some doubt; see the notes after the results.", "values": {"electron_mass_mₑ": 0.48, "electron_masses_by_direction_mₑ": {"in the ab plane": 0.4, "along c": 0.8}, "electron_density_of_states_mass_mₑ": 1.1, "effective_density_of_conduction_states_at_300_K_per_cm3": 2.8e+19, "conduction_bottom_at": "zone-boundary point k = (0, 0.5, 1)", "distance_to_the_next_conduction_band_eV": 0.1, "hole_mass_mₑ": 0.77, "hole_masses_by_direction_mₑ": {"in the ab plane": 2.3, "along c": 0.33}, "hole_density_of_states_mass_mₑ": 1.4, "effective_density_of_valence_states_at_300_K_per_cm3": 4.1e+19, "valence_top_at": "zone-boundary point k = (0, 0, 1.5)", "distance_to_the_next_valence_band_eV": 0.36}, "structure": {"cell": {"a": 7.014, "c": 18.62}, "sites": [["Tl", "6c", 0, 0, 0.2045], ["Pd", "3a", 0, 0, 0], ["Pd", "9e", 0.5, 0, 0], ["S", "18h", 0.164, 0.836, 0.6009]], "relaxed_in": "r²SCAN", "starting_structure": "a calculated one from the Alexandria database"}, "ground_state": {"method": "r²SCAN", "program": "dft", "energy_above_hull_meV_per_atom": 0, "magnetic_order": "none"}, "notes_on_the_results": {"notes": ["The remaining notes are on the crystal's structure and ground state.", "Without spin–orbit coupling, a narrow gap in r²SCAN of a compound of Sb, Te, Hg or Tl can be too wide as well as too narrow."]}, "run_times": {"this_property": ["r²SCAN single point with band energies (12 atoms, 108 k-points, bands at 32 k-points): 25 s on 4 vCPUs (Intel Xeon).", "r²SCAN single point with band energies, 5 runs (12 atoms, 108 k-points): from 15 s (bands at 186 k-points) to 28 s (bands at 320 k-points) on 16 vCPUs (Intel Xeon), summing to 98 s.", "BoltzTraP2, band interpolation and Boltzmann transport (12 atoms, 5 bands, 668 irreducible k-points): 15 s on 4 vCPUs (AMD EPYC).", "Together these used 29 vCPU-minutes."]}}